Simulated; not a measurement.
{"material": "amorphous Ga₁₀Te₉₀", "family": "selector and phase-change alloys", "design": {"base": "Te", "second": "Ga", "second_percent": 10, "third": null, "third_percent": 0, "fourth": null, "fourth_percent": 0}, "nominal_atomic_percent": {"Ga": 10.0, "Te": 90.0}, "method": "One cell of this glass, which learned potentials quenched from the melt and DFT then relaxed. One cell's values scatter about the glass's. The melts were cooled under a load, which was chosen to bring six trial glasses near their measured densities. So fast a quench leaves more disorder than a real glass has, and the composition may really crystallise or unmix. VASP then calculated the cells in r²SCAN+rVV10 at one k-point, without spin. A cell counts as relaxed if no force is over 0.15 eV/Å. A learned potential proposes how the ions follow a strain or a field, and directions in which it slides are pinned. That can leave one cell's modulus a fifth too high. The moduli are Voigt's averages, an upper bound. Neighbours are counted within 0.4 Å of the sum of their covalent radii but not across four-membered rings, and their means are over the atoms. The mean bond length averages each kind of bond's median. The formation energy is from the elements' crystals and molecules, whose runs had their own cutoff and k-meshes, with no correction. The electrons' responses are plain r²SCAN's. The spectrum is of independent electrons on a finer mesh, with the empty bands raised by HSE06's shift. Tauc's line is fitted where α is 100,000 to 400,000 per cm. The index is at 1550 nm, from that spectrum alone. The index leaves out the defects' absorption, below the Tauc gap or under 0.25 eV in r²SCAN. A nearly gapless cell's index can be a fifth from the others'.", "check_against_measurements": {"summary": "Against measurements on chalcogenide films and glasses, this method's mean error, and its root-mean-square error in a change, were: density 3% low and 4% (32 cases, and 1 with no value); Young's modulus 14% low and 20% (32 cases); index 7% high and 11% (18 cases); dielectric constant κ 4% high and 24% (8 cases, and 2 with no value); Tauc gap 22% low and 29% (27 cases). Over amorphous materials of all sorts, they were 1% high and 2% for 50 bond lengths, and 1% high and 13% for 53 coordination numbers. Between like materials the Tauc gap did no better than predicting no change. There were too few cases to judge dielectric constant κ. No formation energy or thermal conductivity was compared.", "properties": {"density": {"bar": "met", "least_change_taken_as_resolved": "10%"}, "Young's modulus": {"bar": "missed, with an error in a change of 20%, against a bar of 13% and 44% for predicting no change", "least_change_taken_as_resolved": "22%"}, "refractive index": {"bar": "missed, with an error in a change of 11%, against a bar of 3.5% and 22% for predicting no change", "least_change_taken_as_resolved": "13%"}, "mean bond length": {"bar": "missed, with an error in a change of 2.7% among films, against a bar of 2% and 22% for predicting no change", "least_change_taken_as_resolved": "4%"}, "mean coordination number": {"bar": "missed, with an error in a change of 13% (15% among films), against a bar of 10% and 69% for predicting no change", "least_change_taken_as_resolved": "17%"}}, "failed": {"Tauc gap, between like materials": "an error in a change of 29%, against a bar of 9% and 24% for predicting no change"}}, "atoms_in_the_cell": {"Ga": 10, "Te": 90}, "density_g_per_cm3": 5.663, "youngs_modulus_gpa": 19.618, "mean_coordination": 2.68, "mean_bond_length_angstrom": 2.831, "formation_energy_ev_per_atom": 0.016, "bulk_modulus_gpa": 16.3, "shear_modulus_gpa": 7.549, "failures": [], "structure_from_the_learned_potential": {"cubic_cell_side_angstrom": 15.191, "positions_angstrom": {"Ga": [[1.413, 15.119, 14.795], [12.682, 9.628, 12.818], [11.598, 10.966, 1.201], [15.01, 11.32, 3.359], [1.238, 9.432, 12.525], [1.453, 3.637, 12.607], [5.009, 14.995, 2.166], [9.836, 7.825, 2.479], [10.074, 2.523, 0.368], [7.242, 5.235, 1.072]], "Te": [[9.758, 12.113, 2.692], [9.388, 6.475, 0.308], [11.905, 3.593, 1.893], [0.117, 9.191, 10.142], [2.968, 0.183, 10.942], [4.649, 9.052, 6.372], [11.053, 13.353, 11.878], [9.979, 11.038, 9.632], [5.476, 9.27, 14.625], [14.658, 9.744, 6.741], [13.992, 6.535, 10.565], [7.437, 15.023, 5.088], [15.005, 0.197, 10.917], [13.435, 11.132, 10.77], [3.189, 7.666, 12.215], [12.441, 14.084, 3.336], [1.809, 11.3, 6.834], [8.651, 2.206, 7.829], [3.026, 1.574, 13.377], [6.488, 11.412, 7.606], [0.403, 8.795, 2.981], [11.118, 0.176, 9.867], [2.993, 10.06, 0.272], [11.518, 8.722, 8.088], [4.406, 13.212, 7.881], [14.695, 2.074, 8.666], [11.376, 4.658, 7.735], [1.902, 12.671, 4.291], [6.898, 13.294, 11.547], [10.204, 3.914, 13.376], [14.268, 5.964, 7.174], [11.536, 8.797, 5.226], [3.152, 9.22, 2.941], [13.81, 12.443, 1.281], [3.153, 1.007, 5.406], [5.961, 5.656, 8.047], [4.609, 9.59, 10.735], [5.83, 0.609, 10.945], [7.782, 9.546, 10.45], [14.144, 2.882, 12.926], [0.294, 13.29, 13.216], [6.547, 0.308, 0.101], [2.794, 13.811, 1.419], [14.833, 0.418, 3.234], [8.879, 1.935, 11.993], [9.618, 6.815, 8.648], [12.344, 13.669, 7.984], [7.957, 2.795, 1.886], [7.998, 3.94, 10.238], [6.236, 6.412, 3.215], [12.348, 14.922, 13.81], [12.311, 8.597, 2.013], [14.631, 1.358, 0.637], [5.799, 13.211, 3.92], [3.382, 8.047, 8.655], [12.633, 2.485, 5.718], [1.058, 2.94, 4.81], [1.683, 6.808, 6.235], [13.27, 11.697, 5.295], [7.216, 7.927, 6.624], [10.295, 2.715, 4.066], [1.942, 4.23, 10.126], [13.234, 5.095, 14.476], [2.945, 4.363, 6.347], [8.15, 9.828, 2.972], [2.458, 11.761, 12.259], [8.356, 13.298, 8.662], [13.914, 4.998, 4.576], [7.159, 3.888, 6.227], [6.931, 11.333, 0.52], [0.852, 13.28, 8.878], [11.611, 7.456, 11.754], [4.71, 3.807, 10.235], [3.607, 6.259, 2.427], [2.149, 5.49, 14.365], [14.683, 9.146, 14.384], [0.597, 0.083, 6.93], [12.513, 3.855, 10.201], [5.689, 4.586, 14.27], [5.415, 13.258, 14.005], [4.998, 2.113, 3.48], [10.652, 10.847, 13.941], [9.953, 15.129, 0.005], [11.091, 15.152, 6.0], [3.7, 3.438, 1.355], [6.302, 0.24, 7.746], [0.133, 5.223, 1.052], [10.041, 6.463, 4.728], [8.536, 8.217, 12.973], [6.789, 6.09, 12.048]]}}, "structure_relaxed_by_dft": {"cubic_cell_side_angstrom": 15.286, "positions_angstrom": {"Ga": [[1.35, 0.016, 14.96], [12.706, 9.536, 12.796], [11.68, 11.071, 1.186], [15.151, 11.376, 3.373], [1.203, 9.305, 12.66], [1.413, 3.59, 12.735], [5.013, 15.121, 2.24], [9.766, 7.993, 2.383], [10.185, 2.66, 0.207], [7.242, 5.281, 1.224]], "Te": [[9.839, 12.292, 2.637], [9.398, 6.454, 0.337], [11.957, 3.674, 1.818], [0.101, 9.037, 10.265], [2.913, 0.183, 11.012], [4.877, 9.154, 6.58], [11.265, 13.202, 11.987], [10.024, 11.026, 9.899], [5.475, 9.386, 14.779], [14.8, 9.852, 6.882], [13.993, 6.487, 10.556], [7.599, 15.171, 5.038], [0.016, 0.125, 11.248], [13.577, 11.124, 10.852], [3.181, 7.544, 12.45], [12.482, 14.086, 3.374], [1.835, 11.431, 6.886], [8.749, 2.257, 8.07], [3.062, 1.588, 13.454], [6.507, 11.369, 7.858], [0.467, 8.838, 3.096], [11.546, 0.0, 10.064], [2.989, 10.214, 0.288], [11.365, 8.967, 8.115], [4.535, 13.274, 7.713], [0.006, 2.531, 9.02], [11.672, 4.332, 7.651], [1.881, 12.824, 4.292], [6.979, 13.291, 11.604], [10.334, 3.89, 13.204], [14.308, 6.041, 7.166], [11.572, 9.061, 5.093], [3.195, 9.292, 2.95], [13.909, 12.549, 1.324], [3.229, 1.089, 5.426], [5.868, 5.617, 7.995], [4.487, 9.634, 11.008], [5.997, 0.494, 10.865], [7.747, 9.817, 10.833], [14.228, 2.745, 13.045], [0.315, 13.414, 13.323], [6.439, 0.298, 0.071], [2.753, 13.975, 1.489], [14.629, 0.675, 3.405], [8.673, 1.794, 12.328], [9.212, 7.301, 8.465], [12.451, 13.695, 7.949], [8.078, 2.793, 1.795], [7.98, 4.075, 10.586], [6.108, 6.268, 3.398], [12.438, 14.79, 13.977], [12.319, 8.709, 2.179], [14.608, 1.431, 0.686], [5.798, 13.386, 4.067], [3.38, 8.171, 8.715], [12.75, 2.531, 5.636], [1.205, 3.015, 4.688], [1.739, 6.911, 6.335], [13.34, 11.664, 5.318], [7.728, 7.782, 6.139], [10.173, 2.669, 3.887], [1.861, 4.335, 10.232], [13.176, 4.994, 14.502], [2.986, 4.45, 6.333], [8.164, 10.046, 2.828], [2.501, 11.611, 12.204], [8.489, 13.384, 8.71], [14.164, 5.126, 4.525], [7.431, 3.904, 6.328], [6.891, 11.576, 0.43], [0.975, 13.498, 8.805], [11.57, 7.382, 11.649], [5.142, 3.788, 10.031], [3.545, 6.375, 2.405], [2.024, 5.492, 14.476], [14.645, 9.038, 14.434], [0.685, 0.288, 6.973], [12.706, 3.543, 10.188], [5.593, 4.557, 14.621], [5.347, 13.369, 14.007], [5.165, 2.188, 3.525], [10.717, 10.745, 14.05], [9.854, 0.088, 14.888], [11.189, 0.009, 6.03], [3.706, 3.442, 1.441], [6.597, 0.202, 7.815], [15.23, 5.341, 1.017], [10.027, 6.591, 4.648], [8.558, 8.201, 13.197], [6.783, 6.178, 12.312]]}}, "run_times": ["melt and quench on a learned NEP in LAMMPS, and an anneal on PET-MAD-S 1.6, 6 runs (100 atoms): 958 to 1,238 s each on 4 vCPUs (AMD EPYC).", "r²SCAN+rVV10 relaxation in VASP, 6 runs (100 atoms): 982 to 2,662 s each on 16 vCPUs (AMD EPYC, Intel Xeon).", "a step, with no result, 4 runs: 76 to 172 s each on 16 vCPUs (AMD EPYC, Intel Xeon).", "r²SCAN+rVV10 elastic constants in VASP, 6 runs (100 atoms): 1,321 to 2,578 s each on 16 vCPUs (AMD EPYC, Intel Xeon).", "HSE06 levels in VASP, 4 runs (100 atoms): 178 to 684 s each on 16 vCPUs (AMD EPYC).", "r²SCAN optical spectrum in VASP, 4 runs (100 atoms): 689 to 1,056 s each on 16 vCPUs (AMD EPYC)."]}